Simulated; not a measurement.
{"material": "amorphous Ga₀.₈B₀.₂O₀.₉₁N₀.₃₉ on GaN", "family": "amorphous insulators on GaN and silicon carbide", "design": {"channel": "GaN", "host": "Ga", "guest": "B", "share": 0.2, "nitrogen": 0.3}, "what": "one periodic stack of amorphous Ga₀.₈B₀.₂O₀.₉₁N₀.₃₉ and GaN(0001), with two interfaces", "formula": "Ga168B12H18N146O60", "method": "Quenched from the melt with the learned potential PET-MAD, and partly relaxed in r²SCAN with the channel's inner planes held. The barriers use this stack's line-up, HSE06 edges for the channel, and dielectric-dependent PBE0 edges for the vibrating glass. The channel is two mirrored halves, whose backs are capped with hydrogen and face each other across a gap.", "check_against_measurements": {"summary": "Barriers for holes were compared with 18 photoemission values from three groups, mostly of simple oxides on GaN. A change of insulator within one group's values was 0.63 eV off, against 1.03 eV for predicting no change, but among the metal oxides alone it was hardly better than predicting no change. Barriers for electrons failed the same check (1.6 eV off, no better than no change), and oxynitrides, the interface's own dipole and the other properties are unchecked.", "properties": {"barrier for holes": {"bar": "missed, with an error in a change of 0.63 eV, where 0.5 was allowed and predicting no change gives 1.03", "least_change_taken_as_resolved": "0.65 eV"}}, "failed": {"barrier for electrons": "an error in a change of 1.63 eV, against a bar of 0.50 and 1.60 for predicting no change"}}, "known_limit": "Against 12 measured cases on GaN and SiC, ten of this method's conduction edges were within about 0.8 eV, as often high as low. MgO's was about 3 eV too low, and that of an oxide of Al and Ti 1.5 eV too high. So a change in the barrier for electrons between insulators was no better than predicting none.", "caveats": ["By our own rule, a cell is partly crystallised if its cations' strongest Bragg peak is over half a perfect crystal's. Glassy ones have 0.15 to 0.4 of it, and some lie between.", "The hybrid's gaps of these glasses can miss those of real films by about 2 eV either way. Silica's is 9.9 eV against a measured 8.9 (Afanas'ev and Stesmans, 2000), and MgO's barriers on GaN are 2.3 eV for holes and 0.1 for electrons, against a measured 1.2 and 2.8 (Supardan and colleagues, 2019)."], "against_photoemission": "This very pair wasn't compared. In the check's Ga₂O₃ on GaN, the insulator's conduction edge over the channel's valence edge is 0.38 eV below one group's measured value, and the barrier for holes is within 0.1 eV of one group's measured value. Nitrogen moves the valence edge, and this design may miss by another amount.", "quench_ps": 13.8, "partly_crystallised": false, "strongest_bragg_peak_of_the_cations": 0.296, "barriers_ev": {"electrons": 1.689, "holes": -0.877}, "r2scan_gap_at_one_k_point_ev": 0.092, "largest_force_left_ev_angstrom": 0.126, "structure_from_learned_potential": {"lattice_angstrom": [[9.567, 5.524, 0.0], [-9.567, 5.524, 0.0], [0.0, 0.0, 49.115]], "sites_fractional": [["Ga", 0.9936, 0.4948, 0.5676], ["Ga", 0.1693, 0.8239, 0.5705], ["Ga", 0.9979, 0.9951, 0.5723], ["Ga", 0.1669, 0.334, 0.5681], ["Ga", 0.3352, 0.6667, 0.5682], ["Ga", 0.3297, 0.1627, 0.5708], ["Ga", 0.5042, 0.4977, 0.5698], ["Ga", 0.6671, 0.8312, 0.569], ["Ga", 0.507, 0.0018, 0.5734], ["Ga", 0.6671, 0.3299, 0.5715], ["Ga", 0.8314, 0.6596, 0.5693], ["Ga", 0.8375, 0.1699, 0.5726], ["N", 0.1654, 0.6603, 0.5567], ["N", 0.3338, 0.996, 0.56], ["N", 0.1629, 0.1622, 0.558], ["N", 0.3385, 0.5007, 0.5576], ["N", 0.5013, 0.834, 0.5575], ["N", 0.4982, 0.3269, 0.5582], ["N", 0.6678, 0.6641, 0.5572], ["N", 0.8352, 0.0004, 0.5587], ["N", 0.6702, 0.1668, 0.5583], ["N", 0.8276, 0.4949, 0.5563], ["N", 0.0027, 0.8294, 0.5593], ["N", 0.0006, 0.3318, 0.5567], ["Ga", 0.1664, 0.6661, 0.5172], ["Ga", 0.3343, 0.9996, 0.519], ["Ga", 0.166, 0.1654, 0.5181], ["Ga", 0.3345, 0.5003, 0.5176], ["Ga", 0.5007, 0.8346, 0.518], ["Ga", 0.5002, 0.3322, 0.5183], ["Ga", 0.6666, 0.6663, 0.5176], ["Ga", 0.8342, 0.0011, 0.5186], ["Ga", 0.6673, 0.1667, 0.5188], ["Ga", 0.8317, 0.4988, 0.5173], ["Ga", 0.0006, 0.8333, 0.5186], ["Ga", 0.9991, 0.3322, 0.5175], ["N", 0.0, 0.5, 0.5054], ["N", 0.1667, 0.8333, 0.5054], ["N", 0.0, 0.0, 0.5054], ["N", 0.1667, 0.3333, 0.5054], ["N", 0.3333, 0.6667, 0.5054], ["N", 0.3333, 0.1667, 0.5054], ["N", 0.5, 0.5, 0.5054], ["N", 0.6667, 0.8333, 0.5054], ["N", 0.5, 0.0, 0.5054], ["N", 0.6667, 0.3333, 0.5054], ["N", 0.8333, 0.6667, 0.5054], ["N", 0.8333, 0.1667, 0.5054], ["Ga", 0.0, 0.5, 0.4655], ["Ga", 0.1667, 0.8333, 0.4655], ["Ga", 0.0, 0.0, 0.4655], ["Ga", 0.1667, 0.3333, 0.4655], ["Ga", 0.3333, 0.6667, 0.4655], ["Ga", 0.3333, 0.1667, 0.4655], ["Ga", 0.5, 0.5, 0.4655], ["Ga", 0.6667, 0.8333, 0.4655], ["Ga", 0.5, 0.0, 0.4655], ["Ga", 0.6667, 0.3333, 0.4655], ["Ga", 0.8333, 0.6667, 0.4655], ["Ga", 0.8333, 0.1667, 0.4655], ["N", 0.1667, 0.6667, 0.4525], ["N", 0.3333, 1.0, 0.4525], ["N", 0.1667, 0.1667, 0.4525], ["N", 0.3333, 0.5, 0.4525], ["N", 0.5, 0.8333, 0.4525], ["N", 0.5, 0.3333, 0.4525], ["N", 0.6667, 0.6667, 0.4525], ["N", 0.8333, 1.0, 0.4525], ["N", 0.6667, 0.1667, 0.4525], ["N", 0.8333, 0.5, 0.4525], ["N", 0.0, 0.8333, 0.4525], ["N", 1.0, 0.3333, 0.4525], ["Ga", 0.1667, 0.6667, 0.4126], ["Ga", 0.3333, 1.0, 0.4126], ["Ga", 0.1667, 0.1667, 0.4126], ["Ga", 0.3333, 0.5, 0.4126], ["Ga", 0.5, 0.8333, 0.4126], ["Ga", 0.5, 0.3333, 0.4126], ["Ga", 0.6667, 0.6667, 0.4126], ["Ga", 0.8333, 1.0, 0.4126], ["Ga", 0.6667, 0.1667, 0.4126], ["Ga", 0.8333, 0.5, 0.4126], ["Ga", 0.0, 0.8333, 0.4126], ["Ga", 1.0, 0.3333, 0.4126], ["N", 0.0, 0.5, 0.3996], ["N", 0.1667, 0.8333, 0.3996], ["N", 0.0, 0.0, 0.3996], ["N", 0.1667, 0.3333, 0.3996], ["N", 0.3333, 0.6667, 0.3996], ["N", 0.3333, 0.1667, 0.3996], ["N", 0.5, 0.5, 0.3996], ["N", 0.6667, 0.8333, 0.3996], ["N", 0.5, 0.0, 0.3996], ["N", 0.6667, 0.3333, 0.3996], ["N", 0.8333, 0.6667, 0.3996], ["N", 0.8333, 0.1667, 0.3996], ["Ga", 0.0, 0.5, 0.3597], ["Ga", 0.1667, 0.8333, 0.3597], ["Ga", 0.0, 0.0, 0.3597], ["Ga", 0.1667, 0.3333, 0.3597], ["Ga", 0.3333, 0.6667, 0.3597], ["Ga", 0.3333, 0.1667, 0.3597], ["Ga", 0.5, 0.5, 0.3597], ["Ga", 0.6667, 0.8333, 0.3597], ["Ga", 0.5, 0.0, 0.3597], ["Ga", 0.6667, 0.3333, 0.3597], ["Ga", 0.8333, 0.6667, 0.3597], ["Ga", 0.8333, 0.1667, 0.3597], ["N", 0.1667, 0.6667, 0.3467], ["N", 0.3333, 1.0, 0.3467], ["N", 0.1667, 0.1667, 0.3467], ["N", 0.3333, 0.5, 0.3467], ["N", 0.5, 0.8333, 0.3467], ["N", 0.5, 0.3333, 0.3467], ["N", 0.6667, 0.6667, 0.3467], ["N", 0.8333, 1.0, 0.3467], ["N", 0.6667, 0.1667, 0.3467], ["N", 0.8333, 0.5, 0.3467], ["N", 0.0, 0.8333, 0.3467], ["N", 1.0, 0.3333, 0.3467], ["H", 0.3333, 1.0, 0.3259], ["H", 0.1667, 0.1667, 0.3259], ["H", 0.3333, 0.5, 0.3259], ["H", 0.5, 0.8333, 0.3259], ["H", 0.6667, 0.6667, 0.3259], ["H", 0.6667, 0.1667, 0.3259], ["H", 0.8333, 0.5, 0.3259], ["H", 0.0, 0.8333, 0.3259], ["H", 1.0, 0.3333, 0.3259], ["Ga", 0.0006, 0.5022, 0.0023], ["Ga", 0.1734, 0.8342, 0.9991], ["Ga", 0.0023, 0.0034, 0.9999], ["Ga", 0.1673, 0.3336, 1.0], ["Ga", 0.3384, 0.6693, 0.0017], ["Ga", 0.3353, 0.1691, 0.9994], ["Ga", 0.4937, 0.497, 0.0004], ["Ga", 0.6706, 0.8402, 0.9989], ["Ga", 0.5028, 0.0039, 0.0008], ["Ga", 0.6657, 0.3312, 0.9987], ["Ga", 0.8319, 0.6651, 0.0056], ["Ga", 0.8386, 0.1733, 0.9999], ["N", 0.1701, 0.6692, 0.0132], ["N", 0.3334, 0.0009, 0.0132], ["N", 0.1672, 0.168, 0.013], ["N", 0.3303, 0.4995, 0.0138], ["N", 0.5048, 0.8363, 0.0134], ["N", 0.5011, 0.3349, 0.0134], ["N", 0.6652, 0.6688, 0.0113], ["N", 0.8361, 0.0026, 0.0127], ["N", 0.6708, 0.1686, 0.0137], ["N", 0.8315, 0.4996, 0.0138], ["N", 0.0026, 0.8337, 0.0112], ["N", 0.0041, 0.3367, 0.0135], ["Ga", 0.1676, 0.6675, 0.0532], ["Ga", 0.3338, 0.0007, 0.0528], ["Ga", 0.1676, 0.1675, 0.0528], ["Ga", 0.3323, 0.4993, 0.0533], ["Ga", 0.501, 0.8344, 0.0531], ["Ga", 0.5003, 0.3329, 0.0527], ["Ga", 0.6647, 0.667, 0.0531], ["Ga", 0.8335, 0.0007, 0.0527], ["Ga", 0.6673, 0.1671, 0.0529], ["Ga", 0.8321, 0.4978, 0.0538], ["Ga", 0.0023, 0.8351, 0.0531], ["Ga", 0.0006, 0.3329, 0.0532], ["N", 0.0, 0.5, 0.0659], ["N", 0.1667, 0.8333, 0.0659], ["N", 0.0, 0.0, 0.0659], ["N", 0.1667, 0.3333, 0.0659], ["N", 0.3333, 0.6667, 0.0659], ["N", 0.3333, 0.1667, 0.0659], ["N", 0.5, 0.5, 0.0659], ["N", 0.6667, 0.8333, 0.0659], ["N", 0.5, 0.0, 0.0659], ["N", 0.6667, 0.3333, 0.0659], ["N", 0.8333, 0.6667, 0.0659], ["N", 0.8333, 0.1667, 0.0659], ["Ga", 0.0, 0.5, 0.1058], ["Ga", 0.1667, 0.8333, 0.1058], ["Ga", 0.0, 0.0, 0.1058], ["Ga", 0.1667, 0.3333, 0.1058], ["Ga", 0.3333, 0.6667, 0.1058], ["Ga", 0.3333, 0.1667, 0.1058], ["Ga", 0.5, 0.5, 0.1058], ["Ga", 0.6667, 0.8333, 0.1058], ["Ga", 0.5, 0.0, 0.1058], ["Ga", 0.6667, 0.3333, 0.1058], ["Ga", 0.8333, 0.6667, 0.1058], ["Ga", 0.8333, 0.1667, 0.1058], ["N", 0.1667, 0.6667, 0.1188], ["N", 0.3333, 1.0, 0.1188], ["N", 0.1667, 0.1667, 0.1188], ["N", 0.3333, 0.5, 0.1188], ["N", 0.5, 0.8333, 0.1188], ["N", 0.5, 0.3333, 0.1188], ["N", 0.6667, 0.6667, 0.1188], ["N", 0.8333, 1.0, 0.1188], ["N", 0.6667, 0.1667, 0.1188], ["N", 0.8333, 0.5, 0.1188], ["N", 0.0, 0.8333, 0.1188], ["N", 1.0, 0.3333, 0.1188], ["Ga", 0.1667, 0.6667, 0.1586], ["Ga", 0.3333, 1.0, 0.1586], ["Ga", 0.1667, 0.1667, 0.1586], ["Ga", 0.3333, 0.5, 0.1586], ["Ga", 0.5, 0.8333, 0.1586], ["Ga", 0.5, 0.3333, 0.1586], ["Ga", 0.6667, 0.6667, 0.1586], ["Ga", 0.8333, 1.0, 0.1586], ["Ga", 0.6667, 0.1667, 0.1586], ["Ga", 0.8333, 0.5, 0.1586], ["Ga", 0.0, 0.8333, 0.1586], ["Ga", 1.0, 0.3333, 0.1586], ["N", 0.0, 0.5, 0.1717], ["N", 0.1667, 0.8333, 0.1717], ["N", 0.0, 0.0, 0.1717], ["N", 0.1667, 0.3333, 0.1717], ["N", 0.3333, 0.6667, 0.1717], ["N", 0.3333, 0.1667, 0.1717], ["N", 0.5, 0.5, 0.1717], ["N", 0.6667, 0.8333, 0.1717], ["N", 0.5, 0.0, 0.1717], ["N", 0.6667, 0.3333, 0.1717], ["N", 0.8333, 0.6667, 0.1717], ["N", 0.8333, 0.1667, 0.1717], ["Ga", 0.0, 0.5, 0.2115], ["Ga", 0.1667, 0.8333, 0.2115], ["Ga", 0.0, 0.0, 0.2115], ["Ga", 0.1667, 0.3333, 0.2115], ["Ga", 0.3333, 0.6667, 0.2115], ["Ga", 0.3333, 0.1667, 0.2115], ["Ga", 0.5, 0.5, 0.2115], ["Ga", 0.6667, 0.8333, 0.2115], ["Ga", 0.5, 0.0, 0.2115], ["Ga", 0.6667, 0.3333, 0.2115], ["Ga", 0.8333, 0.6667, 0.2115], ["Ga", 0.8333, 0.1667, 0.2115], ["N", 0.1667, 0.6667, 0.2246], ["N", 0.3333, 1.0, 0.2246], ["N", 0.1667, 0.1667, 0.2246], ["N", 0.3333, 0.5, 0.2246], ["N", 0.5, 0.8333, 0.2246], ["N", 0.5, 0.3333, 0.2246], ["N", 0.6667, 0.6667, 0.2246], ["N", 0.8333, 1.0, 0.2246], ["N", 0.6667, 0.1667, 0.2246], ["N", 0.8333, 0.5, 0.2246], ["N", 0.0, 0.8333, 0.2246], ["N", 1.0, 0.3333, 0.2246], ["H", 0.3333, 1.0, 0.2453], ["H", 0.1667, 0.1667, 0.2453], ["H", 0.3333, 0.5, 0.2453], ["H", 0.5, 0.8333, 0.2453], ["H", 0.6667, 0.6667, 0.2453], ["H", 0.6667, 0.1667, 0.2453], ["H", 0.8333, 0.5, 0.2453], ["H", 0.0, 0.8333, 0.2453], ["H", 1.0, 0.3333, 0.2453], ["O", 0.9438, 0.0224, 0.813], ["B", 0.2198, 0.6838, 0.6199], ["Ga", 0.6705, 0.1672, 0.9492], ["Ga", 0.0414, 0.3869, 0.6258], ["O", 0.6877, 0.5463, 0.9333], ["N", 0.4119, 0.2614, 0.8579], ["Ga", 0.5278, 0.3658, 0.9476], ["Ga", 0.8485, 0.587, 0.8507], ["Ga", 0.8023, 0.8027, 0.6275], ["N", 0.9533, 0.7133, 0.6566], ["O", 0.2768, 0.5879, 0.7987], ["N", 0.6508, 0.1262, 0.8087], ["O", 0.7816, 0.5987, 0.6938], ["O", 0.3366, 0.6977, 0.6066], ["Ga", 0.4285, 0.6876, 0.8206], ["Ga", 0.7102, 0.903, 0.733], ["B", 0.6932, 0.2812, 0.7422], ["O", 0.1625, 0.326, 0.9594], ["N", 0.5013, 0.9999, 0.9618], ["B", 0.0088, 0.0367, 0.8984], ["Ga", 0.1162, 0.6553, 0.9417], ["O", 0.7938, 0.788, 0.7406], ["Ga", 0.6665, 0.7232, 0.8467], ["N", 0.1904, 0.2087, 0.7037], ["N", 0.7029, 0.9716, 0.7653], ["N", 0.8578, 0.7722, 0.847], ["Ga", 0.6844, 0.172, 0.6256], ["O", 0.0403, 0.6595, 0.8543], ["Ga", 0.5906, 0.2095, 0.6887], ["Ga", 0.8096, 0.5008, 0.9139], ["O", 0.4395, 0.8241, 0.913], ["Ga", 0.1681, 0.1615, 0.9464], ["Ga", 0.6094, 0.3339, 0.857], ["B", 0.1903, 0.6046, 0.6708], ["O", 0.4589, 0.3385, 0.9128], ["Ga", 0.5021, 0.0128, 0.8952], ["Ga", 0.9955, 0.1591, 0.8411], ["N", 0.5353, 0.0074, 0.6111], ["O", 0.4493, 0.4657, 0.964], ["Ga", 0.9793, 0.8678, 0.8164], ["O", 0.9219, 0.0785, 0.9119], ["O", 0.4388, 0.2565, 0.7033], ["O", 0.3658, 0.0433, 0.9099], ["N", 0.7834, 0.3748, 0.7642], ["Ga", 0.5218, 0.8427, 0.6227], ["O", 0.0415, 0.256, 0.653], ["O", 0.4886, 0.5493, 0.6982], ["Ga", 0.8865, 0.7087, 0.7205], ["O", 0.4771, 0.7653, 0.656], ["N", 0.3844, 0.9092, 0.7652], ["O", 0.3525, 0.6854, 0.8572], ["Ga", 0.7897, 0.2083, 0.8892], ["N", 0.6988, 0.6532, 0.6526], ["Ga", 0.2664, 0.8546, 0.7943], ["Ga", 0.5734, 0.0247, 0.7773], ["N", 0.877, 0.6441, 0.7562], ["B", 0.9698, 0.8851, 0.8668], ["O", 0.9988, 0.0178, 0.9618], ["Ga", 0.5853, 0.5368, 0.9017], ["Ga", 0.3405, 0.185, 0.8923], ["O", 0.6564, 0.8059, 0.6065], ["Ga", 0.4404, 0.6933, 0.8897], ["B", 0.9817, 0.7804, 0.9113], ["O", 0.8184, 0.6369, 0.6074], ["O", 0.1884, 0.5003, 0.6854], ["O", 0.6235, 0.1924, 0.8757], ["B", 0.8152, 0.6551, 0.6684], ["O", 0.1607, 0.765, 0.6097], ["N", 0.3231, 0.1591, 0.9608], ["O", 0.1801, 0.3606, 0.6058], ["O", 0.6123, 0.7048, 0.8827], ["O", 0.5992, 0.3555, 0.6611], ["O", 0.8689, 0.0341, 0.709], ["Ga", 0.1548, 0.0183, 0.6284], ["O", 0.5056, 0.9292, 0.863], ["Ga", 0.978, 0.6289, 0.6264], ["N", 0.9818, 0.9726, 0.6122], ["O", 0.9574, 0.3345, 0.8072], ["O", 0.2666, 0.8468, 0.8663], ["O", 0.411, 0.545, 0.9114], ["Ga", 0.4926, 0.4097, 0.6814], ["O", 0.2953, 0.1685, 0.609], ["N", 0.7179, 0.4996, 0.8809], ["N", 0.9667, 0.8773, 0.8983], ["O", 0.8747, 0.3633, 0.9126], ["B", 0.8236, 0.7367, 0.7644], ["O", 0.0997, 0.9031, 0.8549], ["O", 0.3723, 0.6735, 0.9642], ["O", 0.9642, 0.4838, 0.6047], ["Ga", 0.1867, 0.3377, 0.6794], ["O", 0.1591, 0.5188, 0.9292], ["Ga", 0.3245, 0.3445, 0.6213], ["O", 0.6667, 0.3271, 0.61], ["O", 0.805, 0.9562, 0.652], ["Ga", 0.3174, 0.505, 0.9441], ["O", 0.4901, 0.5568, 0.8329], ["Ga", 0.1247, 0.8238, 0.6764], ["Ga", 0.1367, 0.4388, 0.8148], ["B", 0.1317, 0.7956, 0.8587], ["B", 0.8345, 0.5097, 0.7616], ["Ga", 0.4258, 0.8432, 0.6895], ["Ga", 0.7423, 0.0192, 0.6808], ["Ga", 0.5052, 0.8425, 0.948], ["O", 0.6812, 0.869, 0.9598], ["Ga", 0.5792, 0.7, 0.6768], ["Ga", 0.036, 0.0388, 0.7086], ["N", 0.8498, 0.1892, 0.9607], ["N", 0.6541, 0.3166, 0.961], ["Ga", 0.9875, 0.3641, 0.9433], ["O", 0.9936, 0.0325, 0.8681], ["N", 0.6277, 0.841, 0.824], ["O", 0.2671, 0.08, 0.731], ["N", 0.8649, 0.2055, 0.6113], ["Ga", 0.7647, 0.9239, 0.7959], ["O", 0.5006, 0.4686, 0.6078], ["O", 0.2127, 0.9957, 0.6597], ["Ga", 0.8456, 0.0267, 0.9456], ["O", 0.3654, 0.838, 0.8227], ["Ga", 0.9297, 0.1011, 0.6304], ["O", 0.8279, 0.1415, 0.8572], ["O", 0.8162, 0.7795, 0.7892], ["N", 0.168, 0.3249, 0.8378], ["O", 0.3391, 0.3666, 0.6572], ["N", 0.1451, 0.582, 0.6414], ["O", 0.4615, 0.0222, 0.7008], ["Ga", 0.6485, 0.4716, 0.6289], ["Ga", 0.3448, 0.0113, 0.9479], ["N", 0.6029, 0.8566, 0.7003], ["O", 0.1053, 0.8525, 0.7961], ["Ga", 0.3953, 0.0251, 0.7372], ["O", 0.6705, 0.0786, 0.9159], ["O", 0.6906, 0.1458, 0.6649], ["O", 0.159, 0.1319, 0.9081], ["O", 0.1996, 0.8279, 0.9605], ["Ga", 0.6496, 0.0228, 0.8379], ["B", 0.302, 0.1851, 0.7128], ["Ga", 0.784, 0.3175, 0.806], ["N", 0.2342, 0.7419, 0.6829], ["Ga", 0.3511, 0.3731, 0.8432], ["O", 0.9918, 0.5091, 0.9653], ["O", 0.7194, 0.3102, 0.7153], ["N", 0.7437, 0.4287, 0.8287], ["B", 0.3638, 0.8245, 0.8522], ["N", 0.9879, 0.6695, 0.9192], ["O", 0.031, 0.8685, 0.7057], ["O", 0.5765, 0.1615, 0.7507]]}, "structure_after_r2scan": {"lattice_angstrom": [[9.567, 5.524, 0.0], [-9.567, 5.524, 0.0], [0.0, 0.0, 49.115]], "sites_fractional": [["Ga", 0.9935, 0.4967, 0.5682], ["Ga", 0.1696, 0.8264, 0.5711], ["Ga", 0.9977, 0.9975, 0.5728], ["Ga", 0.1672, 0.3364, 0.5687], ["Ga", 0.3354, 0.6687, 0.5688], ["Ga", 0.3303, 0.1656, 0.5713], ["Ga", 0.5047, 0.5, 0.5703], ["Ga", 0.6672, 0.833, 0.5695], ["Ga", 0.5079, 0.0044, 0.5739], ["Ga", 0.6675, 0.3322, 0.5722], ["Ga", 0.832, 0.6617, 0.5699], ["Ga", 0.8378, 0.1725, 0.5732], ["N", 0.1658, 0.6626, 0.5569], ["N", 0.3343, 0.9986, 0.5602], ["N", 0.1632, 0.1647, 0.5582], ["N", 0.3391, 0.5029, 0.5578], ["N", 0.5015, 0.8358, 0.5576], ["N", 0.4988, 0.3292, 0.5584], ["N", 0.6684, 0.6661, 0.5574], ["N", 0.8352, 0.0025, 0.5589], ["N", 0.6708, 0.1696, 0.5585], ["N", 0.8279, 0.4969, 0.5565], ["N", 0.0032, 0.8318, 0.5595], ["N", 0.0011, 0.3341, 0.5569], ["Ga", 0.1664, 0.6663, 0.5175], ["Ga", 0.3343, 0.0, 0.5192], ["Ga", 0.1658, 0.1657, 0.5184], ["Ga", 0.3346, 0.5007, 0.5179], ["Ga", 0.5007, 0.8349, 0.5182], ["Ga", 0.5004, 0.3324, 0.5186], ["Ga", 0.6668, 0.6665, 0.5179], ["Ga", 0.8342, 0.0015, 0.5189], ["Ga", 0.6675, 0.1672, 0.519], ["Ga", 0.8316, 0.499, 0.5176], ["Ga", 0.0006, 0.8336, 0.5188], ["Ga", 0.9992, 0.3325, 0.5178], ["N", 0.0, 0.5, 0.5054], ["N", 0.1667, 0.8333, 0.5054], ["N", 0.0, 0.0, 0.5054], ["N", 0.1667, 0.3333, 0.5054], ["N", 0.3333, 0.6667, 0.5054], ["N", 0.3333, 0.1667, 0.5054], ["N", 0.5, 0.5, 0.5054], ["N", 0.6667, 0.8333, 0.5054], ["N", 0.5, 0.0, 0.5054], ["N", 0.6667, 0.3333, 0.5054], ["N", 0.8333, 0.6667, 0.5054], ["N", 0.8333, 0.1667, 0.5054], ["Ga", 0.0, 0.5, 0.4655], ["Ga", 0.1667, 0.8333, 0.4655], ["Ga", 0.0, 0.0, 0.4655], ["Ga", 0.1667, 0.3333, 0.4655], ["Ga", 0.3333, 0.6667, 0.4655], ["Ga", 0.3333, 0.1667, 0.4655], ["Ga", 0.5, 0.5, 0.4655], ["Ga", 0.6667, 0.8333, 0.4655], ["Ga", 0.5, 0.0, 0.4655], ["Ga", 0.6667, 0.3333, 0.4655], ["Ga", 0.8333, 0.6667, 0.4655], ["Ga", 0.8333, 0.1667, 0.4655], ["N", 0.1667, 0.6667, 0.4525], ["N", 0.3333, 1.0, 0.4525], ["N", 0.1667, 0.1667, 0.4525], ["N", 0.3333, 0.5, 0.4525], ["N", 0.5, 0.8333, 0.4525], ["N", 0.5, 0.3333, 0.4525], ["N", 0.6667, 0.6667, 0.4525], ["N", 0.8333, 1.0, 0.4525], ["N", 0.6667, 0.1667, 0.4525], ["N", 0.8333, 0.5, 0.4525], ["N", 0.0, 0.8333, 0.4525], ["N", 1.0, 0.3333, 0.4525], ["Ga", 0.1667, 0.6667, 0.4126], ["Ga", 0.3333, 1.0, 0.4126], ["Ga", 0.1667, 0.1667, 0.4126], ["Ga", 0.3333, 0.5, 0.4126], ["Ga", 0.5, 0.8333, 0.4126], ["Ga", 0.5, 0.3333, 0.4126], ["Ga", 0.6667, 0.6667, 0.4126], ["Ga", 0.8333, 1.0, 0.4126], ["Ga", 0.6667, 0.1667, 0.4126], ["Ga", 0.8333, 0.5, 0.4126], ["Ga", 0.0, 0.8333, 0.4126], ["Ga", 1.0, 0.3333, 0.4126], ["N", 0.0, 0.5, 0.3996], ["N", 0.1667, 0.8333, 0.3996], ["N", 0.0, 0.0, 0.3996], ["N", 0.1667, 0.3333, 0.3996], ["N", 0.3333, 0.6667, 0.3996], ["N", 0.3333, 0.1667, 0.3996], ["N", 0.5, 0.5, 0.3996], ["N", 0.6667, 0.8333, 0.3996], ["N", 0.5, 0.0, 0.3996], ["N", 0.6667, 0.3333, 0.3996], ["N", 0.8333, 0.6667, 0.3996], ["N", 0.8333, 0.1667, 0.3996], ["Ga", 0.0, 0.5, 0.3597], ["Ga", 0.1667, 0.8333, 0.3597], ["Ga", 0.0, 0.0, 0.3597], ["Ga", 0.1667, 0.3333, 0.3597], ["Ga", 0.3333, 0.6667, 0.3597], ["Ga", 0.3333, 0.1667, 0.3597], ["Ga", 0.5, 0.5, 0.3597], ["Ga", 0.6667, 0.8333, 0.3597], ["Ga", 0.5, 0.0, 0.3597], ["Ga", 0.6667, 0.3333, 0.3597], ["Ga", 0.8333, 0.6667, 0.3597], ["Ga", 0.8333, 0.1667, 0.3597], ["N", 0.1667, 0.6667, 0.3467], ["N", 0.3333, 1.0, 0.3467], ["N", 0.1667, 0.1667, 0.3467], ["N", 0.3333, 0.5, 0.3467], ["N", 0.5, 0.8333, 0.3467], ["N", 0.5, 0.3333, 0.3467], ["N", 0.6667, 0.6667, 0.3467], ["N", 0.8333, 1.0, 0.3467], ["N", 0.6667, 0.1667, 0.3467], ["N", 0.8333, 0.5, 0.3467], ["N", 0.0, 0.8333, 0.3467], ["N", 1.0, 0.3333, 0.3467], ["H", 0.3333, 1.0, 0.3259], ["H", 0.1667, 0.1667, 0.3259], ["H", 0.3333, 0.5, 0.3259], ["H", 0.5, 0.8333, 0.3259], ["H", 0.6667, 0.6667, 0.3259], ["H", 0.6667, 0.1667, 0.3259], ["H", 0.8333, 0.5, 0.3259], ["H", 0.0, 0.8333, 0.3259], ["H", 1.0, 0.3333, 0.3259], ["Ga", 0.9984, 0.5013, 0.002], ["Ga", 0.1717, 0.8332, 0.9988], ["Ga", 0.0001, 0.0032, 0.9996], ["Ga", 0.1658, 0.3324, 0.9997], ["Ga", 0.3364, 0.6683, 0.0016], ["Ga", 0.3318, 0.1671, 0.9994], ["Ga", 0.4912, 0.4958, 0.0003], ["Ga", 0.6682, 0.8398, 0.9986], ["Ga", 0.4999, 0.0023, 0.0007], ["Ga", 0.6618, 0.3293, 0.9987], ["Ga", 0.8304, 0.6642, 0.0048], ["Ga", 0.8362, 0.1726, 0.9996], ["N", 0.1682, 0.6682, 0.0133], ["N", 0.3313, 0.9995, 0.0135], ["N", 0.1647, 0.1673, 0.0133], ["N", 0.3283, 0.4987, 0.014], ["N", 0.5029, 0.8354, 0.0135], ["N", 0.4982, 0.3338, 0.0136], ["N", 0.6638, 0.6685, 0.0114], ["N", 0.8338, 0.0018, 0.0128], ["N", 0.6685, 0.1673, 0.0138], ["N", 0.8291, 0.4985, 0.0138], ["N", 0.001, 0.8332, 0.0112], ["N", 0.0024, 0.336, 0.0134], ["Ga", 0.1674, 0.6674, 0.0529], ["Ga", 0.3335, 0.0004, 0.0527], ["Ga", 0.1671, 0.1675, 0.0527], ["Ga", 0.3319, 0.4991, 0.0531], ["Ga", 0.5008, 0.8343, 0.0529], ["Ga", 0.4997, 0.3327, 0.0526], ["Ga", 0.6646, 0.667, 0.0527], ["Ga", 0.8331, 0.0007, 0.0524], ["Ga", 0.667, 0.1668, 0.0527], ["Ga", 0.8319, 0.498, 0.0535], ["Ga", 0.002, 0.8349, 0.0527], ["Ga", 0.0006, 0.3329, 0.0529], ["N", 0.0, 0.5, 0.0659], ["N", 0.1667, 0.8333, 0.0659], ["N", 0.0, 0.0, 0.0659], ["N", 0.1667, 0.3333, 0.0659], ["N", 0.3333, 0.6667, 0.0659], ["N", 0.3333, 0.1667, 0.0659], ["N", 0.5, 0.5, 0.0659], ["N", 0.6667, 0.8333, 0.0659], ["N", 0.5, 0.0, 0.0659], ["N", 0.6667, 0.3333, 0.0659], ["N", 0.8333, 0.6667, 0.0659], ["N", 0.8333, 0.1667, 0.0659], ["Ga", 0.0, 0.5, 0.1058], ["Ga", 0.1667, 0.8333, 0.1058], ["Ga", 0.0, 0.0, 0.1058], ["Ga", 0.1667, 0.3333, 0.1058], ["Ga", 0.3333, 0.6667, 0.1058], ["Ga", 0.3333, 0.1667, 0.1058], ["Ga", 0.5, 0.5, 0.1058], ["Ga", 0.6667, 0.8333, 0.1058], ["Ga", 0.5, 0.0, 0.1058], ["Ga", 0.6667, 0.3333, 0.1058], ["Ga", 0.8333, 0.6667, 0.1058], ["Ga", 0.8333, 0.1667, 0.1058], ["N", 0.1667, 0.6667, 0.1188], ["N", 0.3333, 1.0, 0.1188], ["N", 0.1667, 0.1667, 0.1188], ["N", 0.3333, 0.5, 0.1188], ["N", 0.5, 0.8333, 0.1188], ["N", 0.5, 0.3333, 0.1188], ["N", 0.6667, 0.6667, 0.1188], ["N", 0.8333, 1.0, 0.1188], ["N", 0.6667, 0.1667, 0.1188], ["N", 0.8333, 0.5, 0.1188], ["N", 0.0, 0.8333, 0.1188], ["N", 1.0, 0.3333, 0.1188], ["Ga", 0.1667, 0.6667, 0.1586], ["Ga", 0.3333, 1.0, 0.1586], ["Ga", 0.1667, 0.1667, 0.1586], ["Ga", 0.3333, 0.5, 0.1586], ["Ga", 0.5, 0.8333, 0.1586], ["Ga", 0.5, 0.3333, 0.1586], ["Ga", 0.6667, 0.6667, 0.1586], ["Ga", 0.8333, 1.0, 0.1586], ["Ga", 0.6667, 0.1667, 0.1586], ["Ga", 0.8333, 0.5, 0.1586], ["Ga", 0.0, 0.8333, 0.1586], ["Ga", 1.0, 0.3333, 0.1586], ["N", 0.0, 0.5, 0.1717], ["N", 0.1667, 0.8333, 0.1717], ["N", 0.0, 0.0, 0.1717], ["N", 0.1667, 0.3333, 0.1717], ["N", 0.3333, 0.6667, 0.1717], ["N", 0.3333, 0.1667, 0.1717], ["N", 0.5, 0.5, 0.1717], ["N", 0.6667, 0.8333, 0.1717], ["N", 0.5, 0.0, 0.1717], ["N", 0.6667, 0.3333, 0.1717], ["N", 0.8333, 0.6667, 0.1717], ["N", 0.8333, 0.1667, 0.1717], ["Ga", 0.0, 0.5, 0.2115], ["Ga", 0.1667, 0.8333, 0.2115], ["Ga", 0.0, 0.0, 0.2115], ["Ga", 0.1667, 0.3333, 0.2115], ["Ga", 0.3333, 0.6667, 0.2115], ["Ga", 0.3333, 0.1667, 0.2115], ["Ga", 0.5, 0.5, 0.2115], ["Ga", 0.6667, 0.8333, 0.2115], ["Ga", 0.5, 0.0, 0.2115], ["Ga", 0.6667, 0.3333, 0.2115], ["Ga", 0.8333, 0.6667, 0.2115], ["Ga", 0.8333, 0.1667, 0.2115], ["N", 0.1667, 0.6667, 0.2246], ["N", 0.3333, 1.0, 0.2246], ["N", 0.1667, 0.1667, 0.2246], ["N", 0.3333, 0.5, 0.2246], ["N", 0.5, 0.8333, 0.2246], ["N", 0.5, 0.3333, 0.2246], ["N", 0.6667, 0.6667, 0.2246], ["N", 0.8333, 1.0, 0.2246], ["N", 0.6667, 0.1667, 0.2246], ["N", 0.8333, 0.5, 0.2246], ["N", 0.0, 0.8333, 0.2246], ["N", 1.0, 0.3333, 0.2246], ["H", 0.3333, 1.0, 0.2453], ["H", 0.1667, 0.1667, 0.2453], ["H", 0.3333, 0.5, 0.2453], ["H", 0.5, 0.8333, 0.2453], ["H", 0.6667, 0.6667, 0.2453], ["H", 0.6667, 0.1667, 0.2453], ["H", 0.8333, 0.5, 0.2453], ["H", 0.0, 0.8333, 0.2453], ["H", 1.0, 0.3333, 0.2453], ["O", 0.9338, 0.021, 0.8133], ["B", 0.2216, 0.6906, 0.6203], ["Ga", 0.6635, 0.1646, 0.9487], ["Ga", 0.0437, 0.3937, 0.6263], ["O", 0.6812, 0.5451, 0.9335], ["N", 0.4043, 0.259, 0.8578], ["Ga", 0.5266, 0.3685, 0.947], ["Ga", 0.8394, 0.5885, 0.8502], ["Ga", 0.8024, 0.8096, 0.6282], ["N", 0.9554, 0.7194, 0.6572], ["O", 0.2698, 0.5824, 0.7987], ["N", 0.634, 0.126, 0.8095], ["O", 0.7845, 0.6108, 0.6947], ["O", 0.3375, 0.7031, 0.6068], ["Ga", 0.4195, 0.6836, 0.8208], ["Ga", 0.7144, 0.9115, 0.7337], ["B", 0.6891, 0.2841, 0.7428], ["O", 0.1617, 0.3239, 0.9603], ["N", 0.4955, 0.9971, 0.9621], ["B", 0.0016, 0.0383, 0.8982], ["Ga", 0.1101, 0.6534, 0.941], ["O", 0.8023, 0.8006, 0.7411], ["Ga", 0.6593, 0.7242, 0.8472], ["N", 0.1918, 0.2207, 0.7047], ["N", 0.6955, 0.9733, 0.7659], ["N", 0.8508, 0.7744, 0.8478], ["Ga", 0.6853, 0.1765, 0.6263], ["O", 0.0294, 0.6572, 0.8555], ["Ga", 0.5897, 0.2151, 0.6895], ["Ga", 0.8037, 0.5027, 0.9129], ["O", 0.4284, 0.8206, 0.9132], ["Ga", 0.1637, 0.1593, 0.946], ["Ga", 0.6014, 0.3324, 0.8568], ["B", 0.1933, 0.6135, 0.6712], ["O", 0.4487, 0.3366, 0.9133], ["Ga", 0.4926, 0.0112, 0.8946], ["Ga", 0.9854, 0.1592, 0.8408], ["N", 0.538, 0.0115, 0.6115], ["O", 0.4445, 0.4628, 0.9645], ["Ga", 0.9701, 0.8687, 0.817], ["O", 0.9171, 0.0836, 0.9118], ["O", 0.44, 0.266, 0.704], ["O", 0.3592, 0.043, 0.9103], ["N", 0.7803, 0.375, 0.7647], ["Ga", 0.5232, 0.8468, 0.6234], ["O", 0.042, 0.2639, 0.6535], ["O", 0.4894, 0.5566, 0.6985], ["Ga", 0.8916, 0.7166, 0.7215], ["O", 0.4779, 0.7699, 0.6564], ["N", 0.3754, 0.9127, 0.7655], ["O", 0.3442, 0.6823, 0.8573], ["Ga", 0.7796, 0.2047, 0.8889], ["N", 0.701, 0.6609, 0.6532], ["Ga", 0.2588, 0.8593, 0.7947], ["Ga", 0.5657, 0.0265, 0.7775], ["N", 0.8695, 0.6443, 0.757], ["B", 0.9644, 0.8868, 0.8672], ["O", 0.9927, 0.0194, 0.9621], ["Ga", 0.5777, 0.5367, 0.9013], ["Ga", 0.3332, 0.1841, 0.892], ["O", 0.6567, 0.8095, 0.6068], ["Ga", 0.4326, 0.6919, 0.8895], ["B", 0.9735, 0.7811, 0.9117], ["O", 0.8199, 0.6415, 0.6078], ["O", 0.1911, 0.5096, 0.6858], ["O", 0.6142, 0.1931, 0.8769], ["B", 0.8172, 0.6629, 0.6691], ["O", 0.1625, 0.772, 0.6099], ["N", 0.3129, 0.1507, 0.9616], ["O", 0.182, 0.3669, 0.6061], ["O", 0.6065, 0.7075, 0.8834], ["O", 0.6013, 0.3644, 0.6615], ["O", 0.8735, 0.0414, 0.7094], ["Ga", 0.1549, 0.0223, 0.6287], ["O", 0.4961, 0.927, 0.8629], ["Ga", 0.9808, 0.6356, 0.6272], ["N", 0.9819, 0.9779, 0.6127], ["O", 0.947, 0.3249, 0.8087], ["O", 0.2569, 0.8406, 0.8676], ["O", 0.4042, 0.5446, 0.9117], ["Ga", 0.493, 0.4171, 0.6819], ["O", 0.295, 0.1732, 0.6092], ["N", 0.7083, 0.4993, 0.8807], ["N", 0.9585, 0.8787, 0.8993], ["O", 0.8623, 0.3599, 0.9128], ["B", 0.8194, 0.7394, 0.7649], ["O", 0.094, 0.9025, 0.8561], ["O", 0.3698, 0.6709, 0.9645], ["O", 0.9666, 0.4899, 0.6051], ["Ga", 0.1875, 0.3467, 0.6802], ["O", 0.1512, 0.5143, 0.9298], ["Ga", 0.3256, 0.3496, 0.6219], ["O", 0.6671, 0.331, 0.6105], ["O", 0.805, 0.9629, 0.6522], ["Ga", 0.3112, 0.5018, 0.944], ["O", 0.483, 0.555, 0.8341], ["Ga", 0.1266, 0.8311, 0.6773], ["Ga", 0.129, 0.4325, 0.8141], ["B", 0.1226, 0.7928, 0.8596], ["B", 0.8277, 0.5094, 0.7619], ["Ga", 0.4285, 0.8522, 0.6903], ["Ga", 0.7458, 0.0268, 0.6816], ["Ga", 0.4992, 0.8404, 0.9474], ["O", 0.6765, 0.8698, 0.9601], ["Ga", 0.581, 0.7082, 0.6776], ["Ga", 0.0424, 0.0474, 0.7101], ["N", 0.8433, 0.1881, 0.9608], ["N", 0.6455, 0.3121, 0.9614], ["Ga", 0.976, 0.3626, 0.9427], ["O", 0.9883, 0.0339, 0.8683], ["N", 0.6172, 0.8381, 0.8243], ["O", 0.2648, 0.0905, 0.7316], ["N", 0.8661, 0.2107, 0.6117], ["Ga", 0.7539, 0.92, 0.7963], ["O", 0.5016, 0.4727, 0.6082], ["O", 0.213, 0.0021, 0.66], ["Ga", 0.84, 0.0265, 0.9451], ["O", 0.3508, 0.8334, 0.823], ["Ga", 0.9313, 0.1078, 0.6311], ["O", 0.8163, 0.1365, 0.8574], ["O", 0.805, 0.7766, 0.7898], ["N", 0.1603, 0.3233, 0.8385], ["O", 0.339, 0.373, 0.6576], ["N", 0.1458, 0.5899, 0.6418], ["O", 0.4594, 0.0291, 0.7011], ["Ga", 0.6507, 0.4787, 0.6295], ["Ga", 0.339, 0.0084, 0.9476], ["N", 0.6056, 0.8653, 0.7009], ["O", 0.0949, 0.8515, 0.7967], ["Ga", 0.3897, 0.0305, 0.7378], ["O", 0.6612, 0.074, 0.916], ["O", 0.6921, 0.1525, 0.6653], ["O", 0.1527, 0.1328, 0.9082], ["O", 0.1962, 0.8237, 0.9609], ["Ga", 0.6396, 0.0198, 0.8375], ["B", 0.3033, 0.1963, 0.7134], ["Ga", 0.7754, 0.3145, 0.8063], ["N", 0.2377, 0.7506, 0.6832], ["Ga", 0.3431, 0.371, 0.8434], ["O", 0.9857, 0.5087, 0.9653], ["O", 0.718, 0.3158, 0.7158], ["N", 0.7374, 0.4273, 0.829], ["B", 0.3529, 0.8206, 0.8523], ["N", 0.9796, 0.6699, 0.92], ["O", 0.0361, 0.8763, 0.7064], ["O", 0.5713, 0.1649, 0.7508]]}, "definitions": "The barrier for holes is the channel's valence edge less the insulator's, and that for electrons is the insulator's conduction edge less the channel's. By our own rule, the glass's valence edge passes over one filled level for every 20 anions, which in oxides usually puts it 0.2 to 0.7 eV under the highest, and with nitrogen can put it further. Its conduction edge passes over up to as many empty levels that are spread over fewer than ten atoms.", "run_times": ["r²SCAN and HSE06 on the channel's crystal (4 atoms): 11 s on 16 vCPUs (Intel Xeon).", "melt, quench and vibrations of the glass with PET-MAD, 6 runs (129 atoms): 1,015 to 3,380 s each on 4 vCPUs (AMD EPYC, Intel Xeon).", "r²SCAN relaxation of the glass in the DFT code, 6 runs (129 atoms): 356 to 575 s each on 16 vCPUs (Intel Xeon).", "levels of the glass in the DFT code, once with HSE06 and twice with dielectric-dependent PBE0, 6 runs (129 atoms): 550 to 1,030 s each on 16 vCPUs (Intel Xeon).", "melt and quench of the insulator on the channel with PET-MAD, 10 runs (314 atoms): 778 to 2,896 s each on 16 vCPUs (AMD EPYC, Intel Xeon).", "r²SCAN relaxation of the stack in the DFT code, 10 runs (404 atoms): 396 to 1,041 s each on 16 vCPUs (Intel Xeon)."]}